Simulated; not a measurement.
{"formula": "TlAuUS3", "space_group": "Cmcm", "property": "orbital make-up of the electronic states", "method": {"name": "r²SCAN+rVV10, with Löwdin's projections of the states", "program": "our DFT code", "known_error": "In our tests on 61 crystals, our DFT code and VASP agreed within 0.05 eV on a centre and 1 point on a share nine times in ten, but another choice of orbitals often changes a share by 10 to 60% of itself, and typically moves a centre by 0.1 eV, or by 0.3 for an early metal's d and 0.7 for a metal's p."}, "notes": ["Our DFT code projects the states on free atoms' orbitals, made orthogonal by Löwdin's method, and our own script averages over energy, so counts and shares are approximate.", "A shell's centre is the mean energy of the middle 80% of its filled states, over all its element's atoms, and its marks are the means around their 10% and 90% points. Its count includes its share of the bonds, so a formally empty shell has one too.", "Energies are from the valence-band top, and states are counted down to −12 eV, or −17 for Tl 6s, Tl 6p, U 6d and S 3p. A shell may have gaps between its marks, so its centre is a mean and needn't be a level. Weight in a distant band can pull a mark far out, and the centre too.", "In reality the 5f states of U are much changed by spin–orbit coupling and by correlation, which are left out, so their figures are only a rough guide.", "The shares of the highest filled and the lowest empty state are means over any states that are degenerate with them. Those within 0.3 eV can differ, since a flatter band nearby can outweigh that state.", "The rest of the states lies in shells that aren't named, such as most elements' outer s, or in no orbital, as between the atoms. Most metals' empty p shells aren't projected on, so their neighbours' counts and shares take in part of that weight.", "The d shell of U is wide enough to take in part of the neighbours' states, so its weight in the filled states can be too high.", "These states are calculated without spin–orbit coupling, which would split Au 5d and Tl 6p.", "The remaining notes are on the crystal's structure and ground state.", "A partly filled 5f shell has several states in r²SCAN, and a calculation can end in one that is up to 0.1 eV per atom above the lowest, with another gap and another ranking of the magnetic orders.", "The ground state's moments on uranium are the spins alone, without the orbital moments that spin–orbit coupling brings. The real moments on uranium, and their order, may be quite different, or they may vanish.", "r²SCAN puts the filled 5f levels of uranium too high and the empty ones too low, so the real gap may be much wider than r²SCAN's.", "With spin–orbit coupling a gap in r²SCAN+rVV10 is usually too narrow, so it needn't be nearer the real one than the gap without.", "r²SCAN+rVV10 can choose the wrong magnetic order, or give one to a crystal that really has none."], "caution": "The crystal's structure or ground state is in some doubt; see the notes after the results.", "structure": {"cell": {"a": 4.127, "b": 13.951, "c": 10.338}, "sites": [["Tl", "4c", 0, 0.2747, 0.25], ["Au", "4c", 0, 0.5978, 0.25], ["U", "4a", 0, 0, 0], ["S", "4c", 0, 0.9452, 0.25], ["S", "8f", 0, 0.372, 0.5268]], "relaxed_in": "r²SCAN+rVV10", "starting_structure": "a calculated one from the Alexandria database"}, "values": {"filled_shells": {"Tl 6s": {"electrons_per_atom": 1.9, "centre_eV": -4.79, "lower_mark_eV": -6.7, "upper_mark_eV": -1.4}, "Tl 6p": {"electrons_per_atom": 1.0, "centre_eV": null, "lower_mark_eV": null, "upper_mark_eV": -1.5}, "Au 5d": {"electrons_per_atom": 9.5, "centre_eV": -4.24, "lower_mark_eV": -5.6, "upper_mark_eV": -2.0}, "U 6d": {"electrons_per_atom": 2.3, "centre_eV": null, "lower_mark_eV": null, "upper_mark_eV": -2.1}, "U 5f": {"electrons_per_atom": 2.9, "centre_eV": -0.7, "lower_mark_eV": -2.7, "upper_mark_eV": -0.1}, "S 3p": {"electrons_per_atom": 4.5, "centre_eV": -3.12, "lower_mark_eV": -5.6, "upper_mark_eV": -1.5}}, "shares_within_0.3_eV_of_the_valence_band_top_percent": {"U 5f": 89, "S 3p": 6, "U 6d": 1, "Au 5d": 1, "Tl 6p": 1, "Tl 6s": 1, "the rest": 1}, "shares_within_0.3_eV_of_the_conduction_band_bottom_percent": {"U 5f": 80, "S 3p": 7, "U 6d": 4, "Tl 6p": 3, "Au 5d": 1, "the rest": 4}, "shares_of_the_highest_filled_state_percent": {"U 5f": 78, "S 3p": 12, "Tl 6s": 3, "Au 5d": 2, "U 6d": 1, "Tl 6p": 1, "the rest": 3}, "shares_of_the_lowest_empty_state_percent": {"U 5f": 80, "Tl 6p": 9, "S 3p": 3, "U 6d": 1, "the rest": 6}}, "ground_state": {"method": "r²SCAN+rVV10", "program": "our DFT code", "energy_above_hull_meV_per_atom": 19, "magnetic_order": "antiferromagnetic"}, "repeats": [{"of": "the analysis of the shells", "report": ["Where the record gives no value, any figure that this repeat has for it isn't a value either.", "Our own script projected VASP's r²SCAN+rVV10 states of our DFT code's structure on free atoms' orbitals, made orthogonal by Löwdin's method, so counts and shares are approximate.", "Against our DFT code on the same structure, VASP finds a gap of 0.00 eV in place of 0.70.", "Filled states per atom, of the shells that this analysis covers, with their centre, and in brackets their mean energies around the 10% and the 90% mark: Tl 6s, 1.9 electrons at −5.17 eV (−7.09 to −1.82); Tl 6p, 0.9 electrons at −4.97 eV (−13.07 to −1.95); Au 5d, 9.5 electrons at −4.64 eV (−5.97 to −2.44); U 6d, 2.4 electrons at −5.49 eV (−13.48 to −2.49); U 5f, 2.9 electrons at −1.03 eV (−3.06 to −0.28); S 3p, 4.5 electrons at −3.48 eV (−5.96 to −1.82).", "Energies are from the Fermi level, and states are counted down to −12 eV, or −17 for Tl 6s, Tl 6p, U 6d and S 3p. A shell may have gaps between its marks, and a little weight in a distant band can pull either one far out. The d shell of U is wide enough to take in part of its neighbours' states, so its count can be too high.", "In reality the 5f states of U are much changed by spin–orbit coupling and by correlation, which are left out, so their figures are only a rough guide."]}, {"of": "the analysis of the band edges", "report": ["Where the record gives no value, any figure that this repeat has for it isn't a value either.", "VASP finds no gap in the r²SCAN+rVV10 bands of our DFT code's structure, so there are no band edges.", "Against our DFT code on the same structure, VASP finds a gap of 0.00 eV in place of 0.70."]}], "notes_on_the_results": {"notes": ["Part of Tl 6p lies far down, among the s bands, which pull its lower mark down to −12.6 eV, and can pull its centre too, which comes out at −4.58 eV, so neither is given as a value.", "Part of U 6d lies far down, among the s bands, which pull its lower mark down to −13.1 eV, and can pull its centre too, which comes out at −5.09 eV, so neither is given as a value.", "The remaining notes are on the crystal's structure and ground state.", "In its magnetic order, a distortion strains the crystal by up to 0.4% and shifts atoms by up to 0.04 Å, which is averaged out in the structure that is given."]}, "run_times": {"this_property": ["Our DFT code, r²SCAN+rVV10 single point with density of states (24 atoms, 60 k-points, 336-point k-mesh for the density of states, spin-polarised): 8.1 min on 16 vCPUs (Intel Xeon)."]}}